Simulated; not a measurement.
{"step": "Si2H6* + F* → SiH3SiH2* + HF*", "covered_by": "F*, 12 in the cell, or 11.6 a nm²", "face": "Ir(111)", "about": "Part of a network of reactions for the thermal atomic layer deposition of Ir on itself. The slab was cut from the crystal at rev-vdW-DF2's lattice (a = 3.859 Å), and is 11.1 Å thick, with its lowest 67% of atoms held. In rev-vdW-DF2's tests of this slab with Cl, CO and an adatom, a finer k-mesh than the energies' moved an energy of adsorption by up to 0.02 eV (1.0%), a wider cell (where the site was the same) by 0.05 eV (2.3%), and more held layers by 0.06 eV (2.9%), where the percentages are of those energies' mean size.", "method": "Plane-wave PAW DFT in our DFT code. rev-vdW-DF2 made the structures and vibrations, from starts that learned potentials proposed, and r²SCAN+rVV10, optB88-vdW and RPBE are single points on those structures. optB88-vdW is close kin to rev-vdW-DF2, so their agreement shows little. RPBE has no dispersion, so it binds large fragments too weakly, to the slab and to each other. A star marks what is adsorbed. Energies are electronic, with no zero-point energy unless they say so. PET-MAD ran with D3 dispersion. The slab is Ir96, with its lowest 64 atoms held, in a cell of 1.03 nm² by 27.5 Å, with a dipole correction. Its k-mesh is 2×2 shifted for structures and 3×3 shifted for energies, which are extrapolated from a Gaussian smearing of 0.2 eV. Each energy had a search for lower electronic states. rev-vdW-DF2's also tested for a magnet, and the other methods have spin only where it found one. In a bond or a structure the slab's atoms are marked (s) and the layer's (l), and z is from the slab's highest atom under the layer alone. Atoms count as bonded within 1.22 times the sum of their covalent radii plus 0.1 Å, and hollows of different stacking aren't told apart. Wavenumbers are with the slab held still, so by the reduced mass the stretch of a bond to one of its atoms is too low, by up to about half where that atom is much the lighter. The layer is held still too, so the stretch of a heavy atom's bond to one of its light atoms can be several times too low. The layer's copies are spectators, and whatever the equation names is added to them. Every structure has that same count, which stay whole on the slab but are arranged anew, and its energy is taken against the layer alone, as its own search arranged it, which needn't be the lowest way. What is added can squeeze the spectators into the rest of a small cell, which can cost more than on a wide face at this coverage. Only a metal atom that is added, bare or in a complex, may bond to spectators, and not if one of its ligands is their like. Any other bond to one counts as another species, and so as another step. Whether such a layer would form, or last at a process's temperature, isn't tested here. Each reactant and product is at its lowest found, in a cell of its own with the whole layer. But Si2H6* was sought by landing the free molecule, so a lower form may lie behind a barrier. A path may pass through such a form, and the values still count from the given one.", "the_layer_alone_in_rev-vdW-DF2": {"copies_by_their_bonds": {"F to 1 Ir": 12}}, "search": "The learned potential PET-MAD began 36 scans and 80 guesses with the bonds half made, tried tops in 32 further arrangements of the spectators, and refined the lowest. DFT tried 1 of its lowest paths, and a lower one may exist. Moves between sites, of the spectators too, are taken to be faster than the step.", "known_errors": ["Against 15 barriers of small molecules on Ru, Rh, Ir and NiAl, derived from measurements (three are those of functionals that match molecular beams, one of them RPBE), the mean absolute error was 0.41 eV (46% of the mean size) in rev-vdW-DF2, 0.50 (55%) in r²SCAN+rVV10, 0.35 (39%) in optB88-vdW and 0.16 (18%) in RPBE. On average rev-vdW-DF2 put the 7 from the gas 0.56 eV (77%) too low, the 5 splittings on the surface 0.29 eV (31%) too low and the 3 recombinations 0.28 eV (22%) too high. In rev-vdW-DF2, 29 differences between them of over 0.2 eV (0.87 on average) were 58% off, and 86% had the right sign. So rev-vdW-DF2 missed our pass mark (0.2 eV and 25%, with differences under 50% off and 85% right in sign). RPBE met it. Trends between faces are barely tested. No measured case had a halogen, a precursor or a large ligand, or was on Mo or a silicide.", "That check is of clean faces. Among spectators only two values were checked, water's binding among O on Ru and CO's barrier to burning among O on Rh (with 0.44 of a layer, against the measured 0.5), and the mean absolute error was 0.18 eV (20% of the mean size) in rev-vdW-DF2, 0.33 (37%) in r²SCAN+rVV10, 0.18 (21%) in optB88-vdW and 0.27 (30%) in RPBE. These are too few for a pass.", "A lower arrangement may exist. A fragment that is no step's reactant has seldom had such a start.", "Of 161 random states and tops on covered faces, a search twice as long from another seed found one lower by over 0.1 eV for 29 (18%), by 1.12 eV at most, and only a higher one for 25. It found one for 1 of the 2 that had none.", "In 14 random cases with no spin in the narrower cells, VASP's r²SCAN+rVV10 gave the saddles' heights over their two ends within 0.008 eV of this program's on average (1.0% of their mean size), and 0.04 eV at worst."], "outcome": "On the lowest proposed path DFT couldn't converge this step's saddle, so the barrier is only an estimate, which may be too high or too low. The top is no stationary point: DFT relaxed it with its reacting coordinates held where PET-MAD's path was highest, and with springs on any other bond within the adsorbate that was about to part. ", "in_rev-vdW-DF2": {"apart": {"Si2H6*": "Si to 2 Ir (×2); H to 1 Ir (×2)", "F*": "F to 1 Ir", "SiH3SiH2*": "Si to 3 Ir; H to 1 Ir (×2); Si to 1 Ir"}, "at_the_top": {"bonds_to_the_slab_Å": {"Si1–Ir(s)": [2.38, 2.55], "H3–Ir(s)": [1.78], "H4–Ir(s)": [1.67], "Si5–Ir(s)": [2.92], "H7–Ir(s)": [1.71], "F9–Ir(s)": [2.02]}, "own_bonds_Å": {"Si1–H2": 1.49, "Si1–H4": 1.77, "Si1–Si5": 2.32, "Si5–H6": 1.48, "Si5–H7": 1.63, "Si5–H8": 1.48}, "bader_charge_e": 0.96, "bader_charges_e": {"Si1": 1.57, "H2": -0.53, "H3": 0.27, "H4": -0.26, "Si5": 1.93, "H6": -0.55, "H7": -0.39, "H8": -0.55, "F9": -0.52}, "work_function_eV": {"the_layer_alone": 8.29, "with_it": 7.05}, "wavenumbers_cm-1": "772i 124 127 162 185 215 294 305 344 428 458 475 509 518 583 594 719 756 870 967 1084 1261 1678 1793 2158 2201 2238", "to_the_nearest_spectators_Å": ["H4–F(l) 2.50", "H4–F(l) 2.53", "F9–F(l) 2.60"]}}, "doubts": ["Some of these results are doubtful; see the notes after them."], "notes_on_the_results": {"doubts": ["Si2H6* has a pose 0.13 eV lower in rev-vdW-DF2 that counts as broken, though its Si–H distance is only 1.94 Å, so its energy depends on where a bond is taken to end.", "In rev-vdW-DF2 2 of 3 starts of Si2H6* didn't stay as they were. The lowest of those became SiH3SiH* + 2 H*, 0.13 eV below the given state, which may be short-lived.", "On PET-MAD 31 of 56 starts of Si2H6* broke up, so it may split where it reaches the slab, as most of those starts put it in a ready hole in the layer. Its state is only the lowest that stayed whole."]}, "run_times": ["a search for a fragment's layers with the learned potential PET-MAD (118 atoms): 2,085 s on 16 vCPUs (AMD EPYC).", "anneals by molecular dynamics, and relaxations with a learned potential, and not DFT (108 atoms): 127 s on one shared H100.", "relaxations with a learned potential, and not DFT (108 atoms): 1 s on one shared H100.", "rev-vdW-DF2 relaxation of a slab in our DFT code, 4 runs (108 atoms): 71 to 156 s each on 16 vCPUs (AMD EPYC).", "rev-vdW-DF2 single point on a slab in our DFT code, with a search for lower electronic states, 3 runs (108 to 117 atoms): 63 to 1,491 s each on 16 vCPUs (AMD EPYC, Intel Xeon).", "a search for a fragment's poses with the learned potential PET-MAD (104 atoms): 441 s on 16 vCPUs (AMD EPYC).", "a search for a fragment's poses among spectators with the learned potential PET-MAD (116 atoms): 1,171 s on 16 vCPUs (Intel Xeon).", "a search for a step's saddles with the learned potential PET-MAD (117 atoms): 1,655 s on 16 vCPUs (AMD EPYC).", "rev-vdW-DF2 search for a saddle and its ends in our DFT code, with the learned potential PET-MAD choosing the steps (117 atoms): 6,702 s on 16 vCPUs (Intel Xeon).", "r²SCAN+rVV10 single point on a slab in our DFT code, with a search for lower electronic states, 2 runs (108 to 117 atoms): 305 to 954 s each on 16 vCPUs (AMD EPYC, Intel Xeon).", "optB88-vdW single point on a slab in our DFT code, with a search for lower electronic states, 2 runs (108 to 117 atoms): 67 to 118 s each on 16 vCPUs (AMD EPYC).", "RPBE single point on a slab in our DFT code, with a search for lower electronic states, 2 runs (108 to 117 atoms): 52 to 72 s each on 16 vCPUs (AMD EPYC).", "rev-vdW-DF2 force constants of an adsorbate by finite differences in our DFT code, 2 runs (117 atoms): 783 to 835 s each on 16 vCPUs (AMD EPYC)."]}